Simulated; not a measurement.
{"material": "amorphous As₂₉Sb₂₀Te₅₁", "nominal_atomic_percent": {"As": 29.0, "Sb": 20.0, "Te": 51.0}, "how_its_cells_were_made": "A learned potential (a NEP) cooled 6 melts of about 100 atoms (starting temperature 1200 K) at 0.7 K/ps, under 0.3 GPa, and another, PET-MAD, annealed them. VASP, in r²SCAN+rVV10 without spin, then relaxed each glass's atoms and volume at 0 K. The melts were cooled under a load, which was chosen to bring six trial glasses near their measured densities. So fast a quench leaves more disorder than a real glass has, and the composition may really crystallise or unmix.", "cell": "Number 5 of 6. One cell's values scatter about the glass's.", "atoms_in_the_cell": {"As": 28, "Sb": 20, "Te": 50}, "structure": {"method": "A learned potential's quench, last relaxed in r²SCAN+rVV10 by our DFT code.", "cubic_cell_side_angstrom": 14.779, "positions_angstrom": {"As": [[2.36, 14.23, 0.33], [5.27, 12.52, 13.23], [4.96, 9.55, 7.19], [10.21, 13.85, 6.0], [3.72, 0.98, 13.72], [8.49, 4.99, 8.46], [3.41, 12.0, 0.01], [10.47, 12.54, 3.94], [5.21, 6.06, 2.72], [4.94, 12.25, 1.96], [3.89, 10.75, 3.66], [9.83, 7.09, 2.53], [8.49, 6.29, 10.58], [1.47, 0.47, 8.47], [11.48, 0.49, 2.18], [0.93, 9.3, 9.68], [14.16, 1.85, 8.95], [5.76, 11.03, 5.31], [6.24, 6.47, 4.94], [0.68, 7.27, 1.6], [6.44, 7.47, 9.75], [0.78, 9.25, 3.21], [9.59, 0.17, 0.63], [5.77, 6.66, 13.85], [7.04, 6.12, 1.12], [0.58, 3.86, 9.75], [2.21, 13.12, 4.91], [13.17, 6.21, 1.51]], "Sb": [[10.02, 4.29, 0.24], [0.73, 4.96, 7.31], [12.17, 9.26, 13.78], [13.11, 6.09, 4.74], [4.2, 3.54, 2.35], [9.74, 11.48, 9.74], [6.01, 3.94, 8.69], [11.41, 13.28, 12.86], [5.37, 11.42, 9.18], [9.81, 2.7, 8.98], [13.88, 2.55, 0.01], [13.41, 12.95, 8.23], [7.75, 0.76, 2.64], [3.68, 8.35, 2.32], [11.37, 5.78, 8.17], [8.0, 1.42, 10.86], [3.92, 14.15, 11.54], [0.92, 6.39, 12.79], [13.76, 10.8, 4.58], [8.46, 10.79, 14.65]], "Te": [[11.62, 3.14, 2.3], [6.2, 0.0, 14.17], [12.54, 5.73, 13.8], [1.14, 2.18, 12.75], [12.67, 11.08, 11.6], [6.74, 1.23, 8.27], [1.59, 0.79, 5.87], [9.42, 8.41, 13.5], [5.44, 9.08, 14.75], [8.01, 12.73, 2.98], [8.22, 9.12, 3.01], [0.29, 11.64, 2.21], [3.33, 6.28, 11.28], [4.01, 5.65, 6.06], [9.89, 10.2, 5.05], [1.42, 12.75, 11.64], [13.28, 3.57, 6.0], [6.31, 3.59, 11.5], [2.56, 7.86, 5.12], [6.72, 9.75, 11.04], [0.69, 2.0, 2.34], [3.75, 14.57, 2.54], [13.81, 7.29, 7.29], [4.59, 13.29, 6.09], [10.2, 1.93, 13.51], [5.3, 2.46, 4.84], [2.61, 10.21, 11.49], [9.53, 1.33, 4.8], [11.04, 14.08, 9.73], [7.29, 8.36, 7.46], [13.98, 7.75, 10.94], [1.0, 8.83, 14.28], [7.49, 4.13, 5.12], [12.03, 8.45, 2.22], [0.95, 11.39, 6.57], [13.52, 14.57, 0.57], [11.88, 4.13, 10.43], [12.81, 14.44, 5.9], [10.28, 6.35, 5.06], [1.71, 4.29, 3.5], [7.7, 12.62, 8.09], [2.85, 2.53, 9.36], [11.2, 11.55, 0.49], [2.54, 7.41, 8.8], [7.17, 3.53, 0.85], [11.86, 10.68, 7.61], [3.62, 5.26, 14.32], [8.64, 12.63, 12.34], [10.38, 7.95, 9.68], [13.9, 0.81, 11.38]]}}, "density": {"method": "The volume that VASP's r²SCAN+rVV10 gave after the learned potential's quench.", "known_error": "It was about 4% under the measured density in 32 chalcogenide glasses and films.", "g_per_cm3": 5.61}, "thermal_conductivity": {"method": "Calculated by the harmonic theory of Allen and Feldman, in r²SCAN+rVV10 without spin, by our plane-wave PAW DFT code. That relaxed the cell's atoms again at its volume, to 0.003 eV/Å, and found its force constants by perturbation theory, at 300 eV and Γ. They were interpolated to 4×4×4 wavevectors, with the long-ranged forces of the Born charges. A mode's diffusivity sums its couplings to the others by the heat flux, and we gave that sum's delta function a Gaussian's standard deviation of 0.3 meV, which is four spacings of the lower half of the modes. The modes have Bose–Einstein statistics, and the structure is frozen at every temperature. Anharmonicity, the long free paths of sound waves, any electrons' heat and a film's interfaces are left out.", "known_error": "It usually reads low, and it failed its check on changes. For about 35 chalcogenide glasses and films at room temperature, it gave a median of about 0.75 of the measured value, and 0.6 to 1.15 for eight in ten. Most bulk selenides read about 0.7, as did Ge₂Sb₂Te₅, the best-measured film, while one laboratory's films and two Te-rich glasses mostly read high. It followed the changes among bulk Ge–Ga–Se glasses, but among like tellurides it did worse than assuming none. Other temperatures are unchecked, and many such glasses soften or crystallise below 600 K.", "at_300_k_w_per_m_k": 0.126, "along_x_y_and_z_at_300_k_w_per_m_k": [0.131, 0.119, 0.128], "by_temperature_w_per_m_k": {"100 K": 0.119, "150 K": 0.123, "200 K": 0.125, "250 K": 0.126, "300 K": 0.126, "400 K": 0.127, "500 K": 0.127, "600 K": 0.127}}, "dielectric_response": {"method": "Perturbation theory in r²SCAN+rVV10 by our DFT code, on one shifted k-point, with the ions' part from the harmonic modes at Γ. One soft mode can dominate that part in a cell.", "known_error": "These weren't checked against measurements, and defect levels in a quenched cell's gap can inflate them. In 99 chalcogenide cells the electronic constant was a median 6% above that of a method in VASP, and the static one 9%. In this cell, the program warned that the k-points may be too few for this response.", "electronic_dielectric_constant": 17.2, "static_dielectric_constant": 33.7, "mean_born_charges_e": {"As": 0.42, "Sb": 2.91, "Te": -1.4}}, "run_times": ["r²SCAN+rVV10 relaxation, perturbation theory with a field and Allen–Feldman sums in our DFT code (98 atoms): 1,065 s on 16 vCPUs (AMD EPYC)."]}